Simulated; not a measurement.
{"formula": "SrB5O7F3", "space_group": "Cmc2_1", "property": "electronic permittivity and Born charges", "method": {"name": "HSE06 perturbation theory, with the ions held, on the structure from r²SCAN", "program": "dft", "known_error": "In our tests of HSE06 on 19 crystals without moments, the electronic permittivity was typically 2% from the measured one, and at worst 35% too low."}, "notes": ["The indices and the reflectance, at normal incidence, hold well below the gap and above the vibrations, and the polarisability is by Clausius and Mossotti's relation. A single permittivity is a mean over directions, and the single index and the reflectance follow from the mean electronic permittivity. The principal indices are listed lowest first, and the birefringence is their spread.", "Tensors have x along a and y in the plane of a and b, and a Born tensor is that of the atom at its site's listed position, with a row for each direction of the field. An element's sites are numbered in the structure's order.", "The structure's stability wasn't tested in HSE06.", "The remaining notes are on the crystal's structure and ground state.", "The gap in r²SCAN is typically 20 to 30% too narrow, by our tests."], "caution": "The crystal's structure or ground state is in some doubt; see the notes after the results.", "structure": {"cell": {"a": 10.018, "b": 8.666, "c": 8.096}, "sites": [["Sr", "4a", 0, 0.2417, 0], ["B", "4a", 0, 0.1744, 0.3833], ["B", "8b", 0.1349, 0.3559, 0.5792], ["B", "8b", 0.2339, 0.2338, 0.3262], ["O", "4a", 0, 0.3082, 0.5037], ["O", "8b", 0.1145, 0.1765, 0.2761], ["O", "8b", 0.1493, 0.2881, 0.7417], ["O", "8b", 0.243, 0.3136, 0.471], ["F", "4a", 0, 0.0384, 0.481], ["F", "8b", 0.1316, 0.4806, 0.0928]], "relaxed_in": "r²SCAN", "starting_structure": "a calculated one from the Open Quantum Materials Database"}, "values": {"electronic_permittivity": 2.27, "refractive_index": 1.51, "principal_refractive_indices": [1.449, 1.527, 1.547], "birefringence": 0.098, "reflectance_below_the_gap": 0.041, "electronic_polarisability_Å3_per_formula_unit": 12.5, "electronic_permittivity_tensor": [[2.39, 0, 0], [0, 2.1, 0], [0, 0, 2.33]], "born_charges_e": [{"site": "Sr", "mean": 2.53, "tensor": [[2.69, 0, 0], [0, 2.37, 0.09], [0, -0.04, 2.53]]}, {"site": "B1", "mean": 2.38, "tensor": [[2.59, 0, 0], [0, 2.25, -0.22], [0, 0.15, 2.28]]}, {"site": "B2", "mean": 2.52, "tensor": [[2.5, -0.14, 0.35], [-0.09, 2.28, 0.09], [-0.04, -0.08, 2.78]]}, {"site": "B3", "mean": 2.1, "tensor": [[2.77, 0.19, -0.26], [0.05, 1.24, 0.59], [-0.4, 0.76, 2.29]]}, {"site": "O1", "mean": -1.63, "tensor": [[-2.21, 0, 0], [0, -1.25, -0.48], [0, -0.51, -1.45]]}, {"site": "O2", "mean": -1.53, "tensor": [[-2.36, -0.23, 0.08], [-0.26, -0.84, -0.03], [0.09, -0.12, -1.4]]}, {"site": "O3", "mean": -1.62, "tensor": [[-1.79, 0.19, -0.56], [0.19, -0.88, 0.36], [-0.53, 0.49, -2.19]]}, {"site": "O4", "mean": -1.56, "tensor": [[-1.64, 0.16, 0.27], [0.2, -1.01, -0.52], [0.4, -0.59, -2.04]]}, {"site": "F1", "mean": -1.03, "tensor": [[-0.66, 0, 0], [0, -1.64, 0.48], [0, 0.37, -0.8]]}, {"site": "F2", "mean": -1.02, "tensor": [[-0.68, -0.15, -0.07], [-0.09, -1.67, 0.01], [-0.02, 0.01, -0.72]]}]}, "ground_state": {"method": "r²SCAN", "program": "dft", "energy_above_hull_meV_per_atom": 0, "magnetic_order": "none"}, "notes_on_the_results": {"notes": ["The remaining notes are on the crystal's structure and ground state.", "The crystal's relaxation moved far from the starting structure."]}, "run_times": {"this_property": ["HSE06 single point (32 atoms, 8 k-points): 17 s on 16 vCPUs (AMD EPYC).", "HSE06 DFPT permittivity and Born charges with their ground state (32 atoms, 8 k-points, further k-points of its own for the field's response): 79 s on 16 vCPUs (AMD EPYC).", "Together these used 26 vCPU-minutes."]}}